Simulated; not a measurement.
{"formula": "K2Pu2Br7", "space_group": "Cmmm", "property": "magnetic ground state among collinear orders", "method": {"name": "r²SCAN+rVV10", "program": "dft", "known_error": "On compounds of Ce, Yb and the actinides in our tests, it told rightly whether a magnet has a net moment or is an antiferromagnet in 29 of 41, and gave moments to 30 of 43 that have no magnetic order."}, "notes": ["The moments are spins alone, and a site's is that within a sphere whose radius is about 0.4 of its atom's shortest bond.", "The values with spin–orbit coupling rest on a further run, with no atom moved and the spins started along c. All the others leave it out. A small change in an actinide's spin doesn't show that the coupling matters little.", "The polarisation is averaged over about 0.1 eV.", "A partly filled 5f shell has several states in r²SCAN, and a calculation can end in one that is up to 0.1 eV per atom above the lowest, with another gap and another ranking of the magnetic orders. In our tests, r²SCAN's volumes for metals with moments on plutonium ran from 6% too small to 10% too large. In our tests, r²SCAN put plutonium's dihalides, Pu₂Cl₅ and Pu₂Br₅ 50 to 150 meV per atom below mixtures of the metal and the trihalide. That is doubtful, since a study of the phase diagram of Pu and PuCl₃ found no lower chloride (Los Alamos report LADC-5728).", "The moments on plutonium are the spins alone, without the orbital moment, which opposes the spin and is usually as large or larger. The real moments on plutonium, and their order, may be quite different, and in many such metals they vanish. With five 5f electrons plutonium's real moment is about 1 μB at most, and with six it is zero, so a larger spin here doesn't mean a larger real moment.", "Without a U, r²SCAN+rVV10 can turn an insulating oxide or halide with moments into a metal.", "r²SCAN+rVV10 can give a metal moments that are too large, or that the real one lacks, and can choose the wrong order."], "caution": "Some of these results are doubtful; see the notes after them.", "structure": {"cell": {"a": 9.383, "b": 10.977, "c": 7.538}, "sites": [["K", "4g", 0.264, 0, 0], ["Pu", "4j", 0, 0.2204, 0.5], ["Br", "2c", 0.5, 0, 0.5], ["Br", "4k", 0, 0, 0.2658], ["Br", "8m", 0.25, 0.25, 0.2518]], "relaxed_in": "r²SCAN+rVV10", "starting_structure": "a calculated one from the Alexandria database"}, "values": {"magnetic_order": "ferromagnetic", "kind_of_order_is_decided_in_this_method": false, "net_moment_μB_per_formula_unit": 11.0, "magnetisation_T": 0.33, "site_moments_μB": {"Pu": 5.23}, "spin_polarisation_at_fermi_level_percent": 100, "whole_band_gap_of_the_insulating_spin_eV": 4.24, "with_spin_orbit": {"sizes_of_spin_moments_μB": {"Pu": 5.08}, "net_spin_moment_μB_per_formula_unit": 10.73}, "without_it_on_the_same_k_points": {"sizes_of_spin_moments_μB": {"Pu": 5.23}, "net_spin_moment_μB_per_formula_unit": 11.0}, "list_of_orders": [{"order": "parallel spins", "energy_meV_per_magnetic_atom": 0}, {"order": "spins opposed in none of the Pu–Pu pairs at 4.74 Å, none at 4.84 Å, none at 6.14 Å and all at 7.54 Å", "energy_meV_per_magnetic_atom": 0.1}, {"order": "spins opposed in none of the Pu–Pu pairs at 4.74 Å, all at 4.84 Å, all at 6.14 Å and none at 7.54 Å", "energy_meV_per_magnetic_atom": 6.5}, {"order": "spins opposed in none of the Pu–Pu pairs at 4.74 Å, all at 4.84 Å, all at 6.14 Å and all at 7.54 Å", "energy_meV_per_magnetic_atom": 6.5}]}, "ground_state": {"method": "r²SCAN+rVV10", "program": "dft", "energy_above_hull_meV_per_atom": 36}, "notes_on_the_results": {"notes": ["By their coarse meshes of k-points, the list's energies can be several meV off.", "The magnetic order is undecided, since the lowest states are too close to rank with confidence. One of them has opposed spins and no net moment, and the values are for another. The pairs that Br bridges at over 140° are Pu–Br–Pu at 6.14 Å (180°).", "This is the lowest state found from 12 collinear starts. The list's distances and energies, per Pu, are from rougher runs with fewer k-points, on the structure relaxed from parallel spins. With the full k-points, and relaxed only where that promised a gain, the best other state lies 0.1 meV per Pu higher. The list leaves out further states, from +8.4 up.", "It is a half-metal, with its gap in the minority spin. DFT can miss strong correlation in the 5f bands of plutonium, so the real states at the Fermi level may be quite different."]}}